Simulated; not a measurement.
{"formula": "Y4MgCr3O12", "space_group": "P-1", "property": "magnetic ordering temperature, exchange couplings and magnons", "method": {"name": "r²SCAN+U (U = 1 eV on Cr) fit to collinear orders' energies, with a classical Monte Carlo", "program": "The DFT code and UppASD 6.0.2", "known_error": "On oxides and fluorides with a U it was mostly too low, and came within a quarter of the measured ordering temperature for 7 of 9 in our first test but only 1 of 11 in a second, where it gave 0.1 to 2 times the measured one, and it was far too high for a ferromagnetic iodide."}, "notes": ["The couplings are from the energies of collinear orders, with the relaxed crystal held. 25 runs were made, in cells of up to 40 atoms. The k-meshes have 48 to 90 points.", "In a ferrimagnet the Curie–Weiss temperature describes only the susceptibility far above the transition, and says little about the transition itself.", "The Curie–Weiss temperature is much rougher than an ordering temperature, and can have the wrong sign where couplings compete.", "A coupling's neighbours are the number of such pairs that an atom of its first site has, on average.", "With a U the couplings and magnons may still be too strong. Classical spins order too low, which can hide that in the temperature.", "An element's sites are numbered as they come in the structure.", "The remaining notes are on the crystal's structure and ground state.", "In our tests on oxides, the gap in r²SCAN with a U missed measured ones by 0.5 eV on average, and was about as often too wide as too narrow.", "r²SCAN+U can choose the wrong magnetic order, or give one to a crystal that really has none."], "caution": "Some of these results are doubtful; see the notes after them.", "structure": {"cell": {"a": 5.24, "b": 5.526, "c": 7.577, "alpha": 90.12, "beta": 90.12, "gamma": 90.16}, "sites": [["Y", "2i", 0.0182, 0.43, 0.749], ["Y", "2i", 0.4871, 0.9353, 0.7478], ["Mg", "1a", 0, 0, 0], ["Cr", "1b", 0, 0, 0.5], ["Cr", "1e", 0.5, 0.5, 0], ["Cr", "1h", 0.5, 0.5, 0.5], ["O", "2i", 0.1045, 0.9627, 0.253], ["O", "2i", 0.1939, 0.6968, 0.5553], ["O", "2i", 0.2066, 0.6843, 0.9479], ["O", "2i", 0.3083, 0.1983, 0.5537], ["O", "2i", 0.3197, 0.209, 0.9453], ["O", "2i", 0.3925, 0.4625, 0.2487]], "relaxed_in": "r²SCAN+U (U = 1 eV on Cr)", "starting_structure": "a guess, made by putting other elements into another crystal's structure, and relaxing or resizing it with learned potentials"}, "values": {"curie_temperature_K": 47, "mean_field_temperature_K": 75, "curie_weiss_temperature_K": -58, "model_keeps_the_order": true, "magnon_bandwidth_meV": 16, "spin_wave_stiffness_meV_Å2": 130, "exchange_stiffness_pJ_per_m": 0.48, "mean_spins_with_what_they_induce_μB": {"Cr1": 3.0, "Cr2": 2.0, "Cr3": 3.0}, "chief_couplings": [{"pair": "Cr2–Cr3", "distance_Å": 3.79, "neighbours": 2, "spins": "opposed", "J_meV": -2.07}, {"pair": "Cr2–Cr3", "distance_Å": 6.46, "neighbours": 2, "spins": "opposed", "J_meV": 0.18}, {"pair": "Cr2–Cr3", "distance_Å": 6.69, "neighbours": 2, "spins": "opposed", "J_meV": 0.21}, {"pair": "Cr1–Cr3", "distance_Å": 3.81, "neighbours": 4, "spins": "opposed", "J_meV": -4.53}, {"pair": "Cr2–Cr2", "distance_Å": 5.24, "neighbours": 2, "spins": "parallel", "J_meV": 0.88}, {"pair": "Cr1–Cr2", "distance_Å": 5.36, "neighbours": 2, "spins": "parallel", "J_meV": 1.01}, {"pair": "Cr3–Cr3", "distance_Å": 5.53, "neighbours": 2, "spins": "parallel", "J_meV": -0.3}, {"pair": "Cr1–Cr1", "distance_Å": 7.58, "neighbours": 2, "spins": "parallel", "J_meV": 0.69}]}, "ground_state": {"method": "r²SCAN+U", "program": "dft", "energy_above_hull_meV_per_atom": 5, "magnetic_order": "ferrimagnetic"}, "notes_on_the_results": {"notes": ["They are fitted to E = −Σ J e·e over pairs of unit vectors, so a positive J favours parallel spins. There are 16 couplings, out to 7.6 Å, which take in those of longer bonds. Of the couplings, 7 are too small to tell from none, and taken as none. The fit has no separate term for 2 bonds within that reach. The fit misses the energies by 0.15 meV per spin, where those energies span 14 meV per spin. With only 7 of the couplings it misses by 0.29, so the others may be standing in for something else, and the results are rough.", "All of one atom's couplings add up to: Cr1 +21.5, Cr2 +7.14, Cr3 +20.9 meV. In such a sum each counts as positive where it favours this order. In the model, parallel spins lie 14 meV per spin above this order, with the structure held.", "In the model this order is stable against every small turn, so no spiral, canting or other order lies lower.", "The magnons are from linear spin-wave theory without anisotropy. Their stiffness is the geometric mean of three principal values that run from 110 to 160 meV Å².", "With the same couplings, quantum spins that all had one S would have mean-field and Curie–Weiss temperatures (S + 1)/S times as large as these classical ones. But the model's moments differ in size, and if the real spins do too, no such factor holds."]}, "run_times": {"this_property": ["r²SCAN+U single point, 25 runs (spin-polarised): from 17 s (20 atoms, 90 k-points) to 83 s (40 atoms, 48 k-points) on 16 vCPUs (AMD EPYC), summing to 19 min.", "UppASD, classical Heisenberg Monte Carlo temperature scan with the model's ground state and spin waves (3 spins and 15 couplings per cell, supercells of some thousands of spins): 27 s on 16 vCPUs (AMD EPYC).", "Together these used 5.2 vCPU-hours."]}}